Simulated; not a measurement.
{"formula": "ScGeSi", "space_group": "Cmcm", "property": "electric field gradients and quadrupole couplings", "method": {"name": "r²SCAN", "program": "dft", "known_error": "In our tests on 74 crystals, 83 quadrupole couplings of various elements lay typically 10% from the measured ones, and within 25% four times in five, though small ones can be far off."}, "notes": ["The gradients are for atoms at rest. Vzz is the tensor's principal value of largest size. A coupling is the size of eQVzz/h, for the isotope's tabulated quadrupole moment Q (Stone, IAEA, INDC(NDS)-0833, 2021)."], "caution": "Some of these results are doubtful; see the notes after them.", "structure": {"cell": {"a": 3.84, "b": 14.855, "c": 3.72}, "sites": [["Sc", "4c", 0, 0.1008, 0.25], ["Ge", "4c", 0, 0.7483, 0.25], ["Si", "4c", 0, 0.4502, 0.25]], "relaxed_in": "r²SCAN", "starting_structure": "a calculated one from the Alexandria database"}, "values": {"sites": {"Sc": {"Vzz_1e21_V_per_m2": -0.58, "asymmetry": 0.28, "Vzz_axis": "along c", "isotope": "45Sc", "quadrupole_coupling_size_MHz": 3.09, "highest_NQR_line_MHz": 0.657}, "Ge": {"Vzz_1e21_V_per_m2": -10.9, "asymmetry": 0.04, "isotope": "73Ge", "quadrupole_coupling_size_MHz": 51.7, "highest_NQR_line_MHz": 8.61}, "Si": {"Vzz_1e21_V_per_m2": 3.0, "asymmetry": 0.84}}}, "ground_state": {"method": "r²SCAN", "program": "dft", "energy_above_hull_meV_per_atom": 51, "magnetic_order": "none"}, "notes_on_the_results": {"notes": ["At Ge and Si, a coarser mesh of k-points may change the gradient by up to a quarter, or by 0.04 × 10²¹ V/m² where it is small.", "Where the asymmetry is near 1, Vzz's sign and axis say little."]}, "run_times": {"this_property": ["r²SCAN single point with electric field gradients (6 atoms, 3,584 k-points): 15 s on 16 vCPUs (AMD EPYC).", "r²SCAN single point with electric field gradients (6 atoms, 1,728 k-points): 14 s on 4 vCPUs (AMD EPYC).", "Together these used 4.9 vCPU-minutes."]}}